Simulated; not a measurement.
{"formula": "Ba4Bi2O", "space_group": "P2_1/m", "property": "refractive index and optical absorption", "method": {"name": "r²SCAN+rVV10 by independent particles, moved to HSE06's gap, without excitons, local fields, phonons or spin–orbit coupling", "program": "dft", "known_error": "In our test on PbTe, whose gap spin–orbit coupling nearly closes, this method falsely made it a solar cell of 28% efficiency."}, "notes": ["If p, d or f levels of Bi form a band edge, spin–orbit coupling mixes them, which can brighten a weak or forbidden transition, though not one that parity forbids, and can shrink the spread between polarisations.", "The onsets share the error of HSE06's gap. In our tests on 56 compounds of Tl, Pb or Bi, HSE06 without spin–orbit coupling missed the measured gap by 0.5 eV on average, and was usually too wide.", "The remaining notes are on the crystal's structure and ground state.", "The ground state's two gaps alone don't show whether spin–orbit coupling has inverted the bands.", "Without spin–orbit coupling, the gap in r²SCAN+rVV10 of a compound of Pb, Bi or Po can be far wider than the real one, as it is in PbTe and Bi₂Te₃.", "With spin–orbit coupling a gap in r²SCAN+rVV10 is usually too narrow, unless the bands are inverted, so it needn't be nearer the real one than the gap without."], "caution": "Some of these results are doubtful; see the notes after them.", "values": {"refractive_index_at_long_wavelengths": 3.05, "electronic_permittivity": 9.32, "refractive_index_at_589_nm": 3.98, "refractive_index_at_589_nm_by_polarisation": {"at 10° from c": 3.62, "along b": 4.05, "at 32° from a": 4.25}, "birefringence_at_long_wavelengths": 0.105, "birefringence_at_589_nm": 0.631, "abbe_number": null, "onset_of_direct_absorption_at_1_per_μm_eV": 1.23, "onset_above_band_gap_eV": 0.15, "onset_of_direct_absorption_at_10_per_μm_eV": 1.74, "direct_absorption_at_589_nm_per_μm": 26, "efficiency_of_an_ideal_solar_cell_0.5_μm_thick_by_direct_absorption_percent": 28.8}, "structure": {"cell": {"a": 7.297, "b": 7.651, "c": 10.478, "beta": 111.38}, "sites": [["Ba", "2e", 0.0863, 0.25, 0.3512], ["Ba", "2e", 0.1312, 0.25, 0.9513], ["Ba", "4f", 0.4808, 0.5025, 0.731], ["Bi", "2e", 0.7009, 0.25, 0.0391], ["Bi", "2e", 0.8061, 0.25, 0.5858], ["O", "2e", 0.2983, 0.25, 0.2117]], "relaxed_in": "r²SCAN+rVV10", "starting_structure": "a calculated one from the Alexandria database"}, "ground_state": {"method": "r²SCAN+rVV10", "program": "dft", "energy_above_hull_meV_per_atom": 51, "magnetic_order": "none"}, "notes_on_the_results": {"notes": ["Spin–orbit coupling takes much of HSE06's gap, so this spectrum, which lacks it, may be far from the real one.", "Every transition is moved up by 0.10 eV, which makes the least direct gap 1.08 eV, as in HSE06. That is also its band gap.", "The transition across r²SCAN+rVV10's least direct gap, at Γ, is weak: its Kane energy 2|p|²/m is 0.66 eV, as a mean over polarisations. The first transition at that point whose mean Kane energy is 1 eV or more lies 0.07 eV higher.", "Some polarisation reaches 1 per μm at 1.17 eV, and at 1.36 eV all of them do, a spread of 0.19 eV. The first polarisation lies along b and the last nearly perpendicular to the bc plane, 90° apart.", "Up to 8 eV, the mean ε₂, smoothed, has a peak of 12 at 2.4 eV.", "Light of 589 nm lies above the direct gap, so the index there is the real part of a complex one, which we haven't tested and which can change fast with the wavelength. The mean index doesn't rise from 656 nm to 486, where it is 3.78 and 3.23, so it has no Abbe number.", "Sunlight (AM1.5G) offers 44.5 mA/cm² above the band gap of 1.08 eV, of which a film 500 nm thick on a mirror, with no reflection at its front, absorbs 39.8. With only the radiative loss of a perfect absorber with that gap, a film's efficiency would be 28.8%.", "Spin–orbit coupling, which is left out, narrows the least direct gap by 0.47 eV, and may move the onsets by as much. A solar cell's efficiency could be far from this one.", "Spin–orbit coupling may invert these bands, which would make this spectrum's edge false.", "The remaining notes are on the crystal's structure and ground state.", "The crystal lies 51 meV per atom above another structure of this formula, one from the Materials Project in space group I4mm."]}, "run_times": {"this_property": ["HSE06 single point with band energies (14 atoms, 30 k-points, bands at 6 k-points): 32 s on 32 vCPUs (AMD EPYC).", "r²SCAN+rVV10 single point with independent-particle optics, 2 runs (14 atoms, 72 k-points): 29 s (1 k-point for the optics, 65 empty bands) and 14 min (132 empty bands) on 16 vCPUs (AMD EPYC).", "Together these used 4.1 vCPU-hours."]}}